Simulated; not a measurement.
{"formula": "Zr3Ti3CoAs2", "space_group": "P-62m", "property": "orbital make-up of the electronic states", "method": {"name": "r²SCAN, with Löwdin's projections of the states", "program": "our DFT code", "known_error": "In our tests on 61 crystals, our DFT code and VASP agreed within 0.05 eV on a centre and 1 point on a share nine times in ten, but another choice of orbitals often changes a share by 10 to 60% of itself, and typically moves a centre by 0.1 eV, or by 0.3 for an early metal's d and 0.7 for a metal's p."}, "notes": ["Our DFT code projects the states on free atoms' orbitals, made orthogonal by Löwdin's method, and our own script averages over energy, so counts and shares are approximate.", "A shell's centre is the mean energy of the middle 80% of its filled states, over all its element's atoms, and its marks are the means around their 10% and 90% points. Its count includes its share of the bonds, so a formally empty shell has one too.", "Energies are from the Fermi level, and states are counted down to −12 eV, or −17 for Zr 4d, Ti 3d, As 4s and As 4p. A shell may have gaps between its marks, so its centre is a mean and needn't be a level. Weight in a distant band can pull a mark far out, and the centre too.", "Densities of states are of both spins, and are converged to about 5%, except beside narrow peaks and in dips. Those at the Fermi level are averaged over about 0.1 eV, so beside a steep edge they take in its tail.", "The rest of the states lies in shells that aren't named, such as most elements' outer s, or in no orbital, as between the atoms. Most metals' empty p shells aren't projected on, so their neighbours' counts and shares take in part of that weight.", "The remaining notes are on the crystal's structure and ground state.", "r²SCAN puts the magnetic metals Cr, Fe and Co too low in energy beside many of their compounds, so one that has been made can seem unstable, most of all where that element is among its competing phases."], "structure": {"cell": {"a": 7.143, "c": 3.543}, "sites": [["Zr", "3f", 0.4095, 0, 0], ["Ti", "3g", 0.7624, 0, 0.5], ["Co", "1a", 0, 0, 0], ["As", "2d", "1/3", "2/3", 0.5]], "relaxed_in": "r²SCAN", "starting_structure": "a calculated one from the Open Quantum Materials Database"}, "values": {"filled_shells": {"Zr 4d": {"electrons_per_atom": 3.2, "centre_eV": -1.99, "lower_mark_eV": -5.7, "upper_mark_eV": -0.3}, "Ti 3d": {"electrons_per_atom": 2.9, "centre_eV": -1.4, "lower_mark_eV": -3.6, "upper_mark_eV": -0.1}, "Co 3d": {"electrons_per_atom": 7.8, "centre_eV": -2.11, "lower_mark_eV": -2.6, "upper_mark_eV": -0.7}, "As 4s": {"electrons_per_atom": 1.5, "centre_eV": -11.82, "lower_mark_eV": -12.3, "upper_mark_eV": -10.1}, "As 4p": {"electrons_per_atom": 3.8, "centre_eV": -3.97, "lower_mark_eV": -5.4, "upper_mark_eV": -2.0}}, "states_at_the_fermi_level_per_eV_per_atom": 1.01, "mean_states_per_eV_per_atom_in_ranges_from_the_fermi_level": {"−1.5 to 0 eV": 0.96, "−0.3 to 0 eV": 1.19, "0 to 0.3 eV": 0.74, "0 to 1.5 eV": 0.75}, "shares_at_the_fermi_level_percent": {"Ti 3d": 49, "Zr 4d": 29, "Co 3d": 11, "As 4p": 1, "the rest": 9}, "states_at_the_fermi_level_per_eV_per_atom_of_its_element": {"Zr 4d": 0.88, "Ti 3d": 1.48, "Co 3d": 1.05, "As 4s": 0.008, "As 4p": 0.065}}, "ground_state": {"method": "r²SCAN", "program": "our DFT code", "energy_above_hull_meV_per_atom": 16, "magnetic_order": "none"}, "notes_on_the_results": {"notes": ["Within 1.5 eV of the Fermi level the density of states, per eV and atom and averaged over about 0.1 eV, is highest (1.36) at −0.60 eV. It stays above half of that from −1.28 to +0.23 eV. Within 1.5 eV of the Fermi level it is lowest (0.46) at +0.65 eV."]}, "run_times": {"this_property": ["Our DFT code, r²SCAN single point with density of states (9 atoms, 360 k-points, 2,299-point k-mesh for the density of states): 22 s on 16 vCPUs (AMD EPYC)."]}}